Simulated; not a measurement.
{"formula": "Y3Pd3Zn", "space_group": "Cmcm", "property": "Bader charges", "method": {"name": "r²SCAN, with Bader's analysis of the density", "program": "our DFT code", "known_error": "In our tests on over 100 crystals, our DFT code's and VASP's mean charges of an element differed by 0.01 e in the median, and by about 0.3 e at most, in perchlorates, where our DFT code's match a calculation with all the electrons."}, "notes": ["Sites are numbered by element in the order of the structure's list, and are given only where an element's atoms differ by 0.05 e or more.", "A Bader charge is not an oxidation state: in a salt it's usually smaller, and in an alloy it also counts how the atoms share the space.", "Our own script averages the atoms' charges, and gives any maximum of the density on a bond between two like atoms of a non-metal or metalloid to those atoms.", "Electrons between the atoms, as in an electride, count as an atom's unless the density has a maximum there."], "structure": {"cell": {"a": 4.028, "b": 10.28, "c": 14.445}, "sites": [["Y", "4c", 0, 0.0298, 0.25], ["Y", "8f", 0, 0.303, 0.104], ["Pd", "4c", 0, 0.7498, 0.25], ["Pd", "8f", 0, 0.4115, 0.5912], ["Zn", "4a", 0, 0, 0]], "relaxed_in": "r²SCAN", "starting_structure": "a calculated one from the Alexandria database"}, "values": {"mean_charges_e": {"Y": 1.65, "Pd": -1.59, "Zn": -0.19}, "charges_of_unlike_sites_e": {"Pd1": -1.8, "Pd2": -1.48}, "mean_basin_volumes_Å3": {"Y": 16.5, "Pd": 27.2, "Zn": 18.3}}, "ground_state": {"method": "r²SCAN", "program": "our DFT code", "energy_above_hull_meV_per_atom": 43, "magnetic_order": "none"}, "run_times": {"this_property": ["Our DFT code, r²SCAN single point with Bader charges (14 atoms, 300 k-points): 15 s on 16 vCPUs (AMD EPYC)."]}}